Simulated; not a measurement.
{"formula": "Hf3Ti4Sn2", "space_group": "C2/m", "property": "magnetic moments under pressure", "method": {"name": "r²SCAN, from cells of slightly less and more volume with the shape and atoms relaxed, at 0 K", "program": "dft", "known_error": "In our tests of r²SCAN on three strongly magnetic metals, the net moment's fall with pressure was within 12% of the measured one in two of them, but three times too small in YFe₂, and in 29 crystals whose d ln m/d ln V was 1 or more, another meta-GGA found no magnetic order in half, and typically differed by a factor of two in the rest."}, "notes": ["The values leave out spin–orbit coupling.", "The remaining notes are on the crystal's structure and ground state.", "r²SCAN can give a metal moments that are too large, or that the real one lacks, and can choose the wrong order."], "caution": "The crystal's structure or ground state is in some doubt; see the notes after the results.", "structure": {"cell": {"a": 10.076, "b": 4.015, "c": 9.495, "beta": 111.97}, "sites": [["Hf", "2a", 0, 0, 0], ["Hf", "4i", 0.341, 0, 0.4532], ["Ti", "4i", 0.0062, 0, 0.6829], ["Ti", "4i", 0.3314, 0, 0.1076], ["Sn", "4i", 0.3291, 0, 0.7779]], "relaxed_in": "r²SCAN", "starting_structure": "a calculated one from the Alexandria database"}, "values": {"log_moment_slope_with_log_volume": 3.73, "hydrostatic_bulk_modulus_GPa": 112}, "ground_state": {"method": "r²SCAN", "program": "dft", "energy_above_hull_meV_per_atom": 66, "magnetic_order": "antiferromagnetic"}, "notes_on_the_results": {"notes": ["With 2% less and more volume (steps of 0.02 in ln V), and the shape and atoms relaxed, in the same magnetic order, the pressure changes by +2.32 and −2.15 GPa, which is a bulk modulus of 112 GPa. Each 1% of volume changes a by 0.37%, b by 0.24% and c by 0.38%, and the angles too.", "The integral of the spin density's size, which is 0.41 μB per atom, changes by −7.51% when squeezed and by +7.39% when stretched, so d ln m/d ln V is 3.73.", "The remaining notes are on the crystal's structure and ground state.", "In its magnetic order, a distortion shifts atoms by up to 0.01 Å, which is averaged out in the structure that is given."]}, "run_times": {"this_property": ["r²SCAN relaxation in a fixed cell, 9 runs (18 atoms, 270 k-points, spin-polarised): from 2.5 min (1 step) to 6.0 min (4 steps) on 16 vCPUs (Intel Xeon), summing to 35 min."]}}